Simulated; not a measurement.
{"formula": "Nb5Fe", "space_group": "P4/mmm", "property": "magnetic ground state among collinear orders", "method": {"name": "r²SCAN", "program": "dft", "known_error": "On metals of V to Ni other than oxides and halides in our tests, it told rightly whether a magnet has a net moment or is an antiferromagnet in 82 of 96, made strong magnets' net moments 14% too large on average, and gave moments to 13 of 22 that have no magnetic order. Its competing phases and elements may have used any of our builds. Put on one zero, their energies agreed within 0.13 meV per atom in nine of ten, but about one magnetic run in fifty ended in another state."}, "notes": ["The moments are spins alone, and a site's is that within a sphere whose radius is about 0.4 of its atom's shortest bond.", "A label such as Nb2 counts that element's sites, in the structure's order.", "r²SCAN puts the magnetic metals Cr, Fe and Co too low in energy beside many of their compounds, so one that has been made can seem unstable, most of all where that element is among its competing phases.", "Plain r²SCAN's moments in the antiferromagnetic metals that we tested were about right where the measured ones are large, but 1 to 2 μB too high where those are about 2 μB or less. Plain r²SCAN also gives moments, small or large, to many metals that have no magnetic order."], "caution": "Some of these results are doubtful; see the notes after them.", "values": {"magnetic_order": "antiferromagnetic", "kind_of_order_is_decided_in_this_method": false, "net_moment_μB_per_formula_unit": 0.0, "site_moments_μB": {"Nb2": [0.39, -0.39], "Fe": [2.15, -2.15]}, "list_of_orders": [{"order": "spins opposed in none of the Fe–Fe pairs at 3.24 Å and half at 9.68 Å", "energy_meV_per_magnetic_atom": -2.4}, {"order": "the ground state's order (spins opposed in none of the Fe–Fe pairs at 3.24 Å and all at 9.68 Å)", "energy_meV_per_magnetic_atom": -0.5}, {"order": "parallel spins", "energy_meV_per_magnetic_atom": 0}, {"order": "spins opposed in 1/4 of the Fe–Fe pairs at 3.24 Å and none at 9.68 Å", "energy_meV_per_magnetic_atom": 54}, {"order": "spins opposed in all of the Fe–Fe pairs at 3.24 Å and all at 9.68 Å", "energy_meV_per_magnetic_atom": 176}]}, "structure": {"cell": {"a": 3.243, "c": 9.668}, "sites": [["Nb", "1a", 0, 0, 0], ["Nb", "2g", 0, 0, 0.345], ["Nb", "2h", 0.5, 0.5, 0.1718], ["Fe", "1d", 0.5, 0.5, 0.5]], "relaxed_in": "r²SCAN", "starting_structure": "a calculated one from the Alexandria database"}, "ground_state": {"method": "r²SCAN", "program": "dft", "energy_above_hull_meV_per_atom": 44}, "notes_on_the_results": {"notes": ["By their coarse meshes of k-points, the list's energies can be several meV off.", "The magnetic order is undecided, since the lowest states are too close to rank with confidence. One of them has a net moment of 0.5 μB per formula unit, and the values are for another. Spins are parallel out to 9.17 Å, and opposed in all of the Fe–Fe pairs at 9.67 Å and in none at 9.73 Å. The spins form alternating (001) layers, 9.7 Å apart.", "This is the lowest state found from 15 collinear starts. The list's distances and energies, per Fe, are from rougher runs with fewer k-points, on the structure relaxed from parallel spins. With the two compared states relaxed and with the full k-points, this state lies 2.6 meV per Fe below the state whose large Fe spins are parallel. The order that is lowest in the list ends 0.1 meV per Fe above this one. The list leaves out further states, from +91 up."]}}